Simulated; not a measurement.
{"formula": "CaMg5Pd6", "space_group": "P2/m", "property": "optical response and colour of a metal", "method": {"name": "r²SCAN", "program": "dft", "known_error": "In our tests on 21 metals, its reflectance near 633 nm missed the measured one by 4 percentage points in the median, but by 19 to 28 in copper, TiN and AuAl₂, and in an earlier test by 38 in VN."}, "notes": ["The spectrum is that of independent particles, without local fields or spin–orbit coupling. The free electrons' damping isn't calculated, but taken as 0.1 eV. The transitions between bands are smeared by 0.1 eV, and their lifetimes, which would smooth peaks and dips, are left out.", "A reflectance is a flat surface's at normal incidence, and the colour is that of its mirror reflection in daylight. They and ε are means over polarisations. The film is free-standing and has that mean ε, and the sunlight is AM1.5G. The sphere is far smaller than the wavelength, and a value for a range is a mean over photon energy.", "The lowest plasmon is taken as the first energy at which ε₁ rises through zero with an ε₂ under 2, or under 5 if that zero is sharp."], "structure": {"cell": {"a": 4.473, "b": 6.642, "c": 7.005, "beta": 106.39}, "sites": [["Ca", "1a", 0, 0, 0], ["Mg", "1b", 0, 0.5, 0], ["Mg", "2m", 0.3297, 0, 0.6575], ["Mg", "2n", 0.333, 0.5, 0.6684], ["Pd", "2j", 0.5, 0.2668, 0], ["Pd", "4o", 0.1724, 0.2607, 0.3422]], "relaxed_in": "r²SCAN", "starting_structure": "a calculated one from the Alexandria database"}, "values": {"unscreened_plasma_energy_of_free_electrons_eV": 5.98, "least_unscreened_plasma_energy_over_polarisations_eV": 5.23, "polarisation_of_plasmon_and_onset": "in the direction in which the crystal conducts best", "lowest_plasmon_eV": null, "interband_onset_eV": null, "reflectance_percent": {"450 nm": 57, "550 nm": 63, "633 nm": 65, "650 nm": 66}, "permittivity_at_633_nm": {"ε1": -8.8, "ε2": 10}, "interband_ε2": {"0.5 eV": 93, "0.75 eV": 38, "1 eV": 18, "1.25 eV": 11, "1.5 eV": 7.7, "2 eV": 9.9, "3 eV": 6.0, "5 eV": 3.7}, "plasmonic_quality_−ε1/ε2_at_633_nm": 0.85, "colour_CIELAB": {"L*": 84, "a*": -2, "b*": 6, "C*": 6}, "sunlight_absorbed_by_an_opaque_piece_percent": 26, "daylight_through_a_10_nm_film_percent": 38, "width_of_hyperbolic_range_eV": 0.0, "absorption_of_a_small_sphere_in_water_um2_per_um3": {"400 to 700 nm": 31, "700 to 1350 nm": 3.8}, "mean_interband_ε2_from_800_to_2500_nm": 27}, "ground_state": {"method": "r²SCAN", "program": "dft", "energy_above_hull_meV_per_atom": 35, "magnetic_order": "none"}, "notes_on_the_results": {"notes": ["The free electrons' plasma energy is 5.98 eV (6.8 at 47° from a, 5.8 along b and 5.2 at 30° from c). The plasmon is given for light polarised in the direction in which the crystal conducts best. That polarisation's ε₁ first rises through zero at 6.21 eV, but with an ε₂ of 2.7 that is too damped to count as a plasmon. With such a loss a zero counts only if its width is under a fifth of its energy, and this one's width is 6.16 eV. That polarisation has no plasmon up to 24 eV.", "Up to 8 eV, the mean ε₂ of the transitions between bands has a local peak of 9.9 at 2.0 eV. For light polarised in the direction in which the crystal conducts best, the ε₂ of the transitions between bands is already over 1 at 0.3 eV, the lowest energy that is looked at, so no onset is given.", "The absorption of a small sphere of it in water has no strong, clear peak between 0.5 and 5 eV, but rises to 112 μm² per μm³ by 5 eV. The sphere's plasmon needs ε₁ near −3.5 and a small ε₂.", "From 6.20 eV to 6.58 eV, ε₁ is negative for one polarisation and positive for another, and that is the widest of several such stretches. But to count as hyperbolic it has to be larger in size than ε₂ in both, and no such range is 0.05 eV wide. Within that stretch it comes nearest at 6.38 eV, where ε is −0.08 + 2.4i at 25° from c and 0.09 + 2.5i along b."]}, "run_times": {"this_property": ["r²SCAN single point with independent-particle optics (12 atoms, 300 k-points, 75-point k-mesh for the optics, 181 bands, k·p interpolation between the k-points): 79 s on 16 vCPUs (Intel Xeon)."]}}